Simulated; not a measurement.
{"formula": "CaCu4Ga", "space_group": "P-6m2", "property": "electric field gradients and quadrupole couplings", "method": {"name": "r²SCAN", "program": "dft", "known_error": "In our tests on 74 crystals, 83 quadrupole couplings of various elements lay typically 10% from the measured ones, and within 25% four times in five, though small ones can be far off."}, "notes": ["The gradients are for atoms at rest. Vzz is the tensor's principal value of largest size. A coupling is the size of eQVzz/h, for the isotope's tabulated quadrupole moment Q (Stone, IAEA, INDC(NDS)-0833, 2021). A site's number counts its element's sites in the structure's order."], "caution": "Some of these results are doubtful; see the notes after them.", "values": {"sites": {"Ca": {"Vzz_1e21_V_per_m2": 2.67, "asymmetry": 0.0, "isotope": "43Ca", "quadrupole_coupling_size_MHz": 2.64, "highest_NQR_line_MHz": 0.565}, "Cu1": {"Vzz_1e21_V_per_m2": -2.87, "asymmetry": 0.0, "Vzz_axis": "along c", "isotope": "63Cu", "quadrupole_coupling_size_MHz": 15.3, "highest_NQR_line_MHz": 7.64}, "Cu2": {"Vzz_1e21_V_per_m2": 4.65, "asymmetry": 0.31, "Vzz_axis": "at right angles to c", "isotope": "63Cu", "quadrupole_coupling_size_MHz": 24.7, "highest_NQR_line_MHz": 12.5}, "Ga": {"Vzz_1e21_V_per_m2": -4.53, "asymmetry": 0.0, "isotope": "69Ga", "quadrupole_coupling_size_MHz": 18.7, "highest_NQR_line_MHz": 9.37}}}, "structure": {"cell": {"a": 5.149, "c": 4.001}, "sites": [["Ca", "1a", 0, 0, 0], ["Cu", "1c", "1/3", "2/3", 0], ["Cu", "3k", 0.4982, 0.5018, 0.5], ["Ga", "1e", "2/3", "1/3", 0]], "relaxed_in": "r²SCAN", "starting_structure": "a calculated one, made by putting other elements into a structure from the Materials Project or the Crystallography Open Database and relaxing it with the learned potential PET-OMat"}, "ground_state": {"method": "r²SCAN", "program": "dft", "energy_above_hull_meV_per_atom": 0, "magnetic_order": "none"}, "notes_on_the_results": {"notes": ["By Löwdin's projections, Cu1's d orbitals hold 9.75 electrons, and dxy + dx²−y² − (dxz + dyz)/2 − dz² is +0.03, with z along the axis of Vzz; Cu2's d orbitals hold 9.76 electrons, and dxy + dx²−y² − (dxz + dyz)/2 − dz² is −0.03, with z along the axis of Vzz. These counts move charge from anions to cations, so they compare only between sites with like neighbours, and to about 0.03 electron. A positive imbalance makes Vzz more positive, but uneven p orbitals, which aren't counted, often outweigh it.", "At Ca and Ga, a coarser mesh of k-points may change the gradient by up to a quarter, or by 0.04 × 10²¹ V/m² where it is small."]}, "run_times": {"this_property": ["r²SCAN single point with electric field gradients, 2 runs (6 atoms): 37 s (2,352 k-points) and 64 s (5,120 k-points) on 4 vCPUs (AMD EPYC).", "r²SCAN single point (6 atoms, 1,200 k-points): 29 s on 4 vCPUs (AMD EPYC).", "Together these used 8.7 vCPU-minutes."]}}